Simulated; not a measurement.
{"formula": "LaP3O9", "space_group": "C222_1", "property": "Seebeck coefficient against doping and temperature", "of": {"carriers": "holes"}, "method": {"name": "Boltzmann equation at a constant relaxation time, on HSE06's bands with spin–orbit coupling, as our own script fitted them to its levels and r²SCAN's", "program": "The DFT code and BoltzTraP2 26.3.1"}, "notes": ["BoltzTraP2 interpolated the bands from 91 k-points that symmetry leaves distinct, and misses further points near the edges by about 1 meV.", "Each mass is that of one parabolic band with as many holes and the same conductivity or Seebeck coefficient.", "While one sign of carrier conducts, the coefficient depends on how the relaxation time changes with energy, and not on its length. The second set of values has scattering in proportion to the density of states, which in doped crystals missed measurements by more, nearly always falling short, and sometimes had the wrong sign.", "The highest power factor is sought among the dopings of 10¹⁷ to 10²¹ per cm³ that give the coefficient the carriers' own sign, and leave the Fermi level within 0.5 eV of the gap.", "Doping only moves the Fermi level in the static crystal's bands, which is crude at 10²¹ per cm³. Phonon drag and polarons are left out, and whether the crystal can be so doped or so heated isn't calculated.", "The remaining notes are on the crystal's structure and ground state.", "The gap in r²SCAN is typically 20 to 30% too narrow, by our tests."], "caution": "Some of these results are doubtful; see the notes after them.", "structure": {"cell": {"a": 8.678, "b": 11.314, "c": 7.424}, "sites": [["La", "4a", 0.1267, 0, 0], ["P", "4a", 0.7475, 0, 0], ["P", "8c", 0.0075, 0.3262, 0.451], ["O", "4b", 0, 0.3768, 0.25], ["O", "8c", 0.0231, 0.1976, 0.0438], ["O", "8c", 0.1384, 0.3916, 0.96], ["O", "8c", 0.15, 0.3725, 0.5356], ["O", "8c", 0.1563, 0.0194, 0.6658]], "relaxed_in": "r²SCAN", "starting_structure": "a measured one from the Crystallography Open Database"}, "values": {"net_doping_per_cm3": [1e+18, 1e+19, 1e+20, 1e+21], "seebeck_coefficient_microvolt_per_K": {"300 K": [726, 527, 329, 132], "600 K": [771, 573, 374, 172], "900 K": [788, 590, 391, 188]}, "seebeck_coefficient_with_scattering_by_density_of_states_microvolt_per_K": {"300 K": [715, 517, 319, 122], "600 K": [760, 561, 362, 160], "900 K": [780, 582, 383, 180]}, "seebeck_coefficient_by_axis_microvolt_per_K": {"a": {"300 K": [728, 529, 331, 134], "600 K": [772, 574, 375, 173], "900 K": [788, 589, 390, 187]}, "b": {"300 K": [724, 526, 328, 130], "600 K": [770, 572, 373, 172], "900 K": [788, 590, 391, 188]}, "c": {"300 K": [756, 558, 362, 183], "600 K": [832, 635, 437, 237], "900 K": [880, 683, 485, 287]}}, "conductivity_over_relaxation_time_1e18_per_ohm_m_s": {"300 K": [0.0082, 0.082, 0.82, 7.9], "600 K": [0.0071, 0.071, 0.71, 6.7], "900 K": [0.0058, 0.058, 0.58, 5.4]}, "conductivity_over_relaxation_time_by_axis_1e18_per_ohm_m_s": {"a": {"300 K": [0.0096, 0.096, 0.96, 9.3], "600 K": [0.0084, 0.084, 0.83, 7.9], "900 K": [0.0068, 0.068, 0.68, 6.3]}, "b": {"300 K": [0.015, 0.15, 1.5, 14], "600 K": [0.013, 0.13, 1.3, 12], "900 K": [0.011, 0.11, 1.0, 9.7]}, "c": {"300 K": [4.8e-05, 0.00048, 0.0048, 0.052], "600 K": [6.2e-05, 0.00062, 0.0062, 0.067], "900 K": [7.1e-05, 0.00071, 0.0071, 0.075]}}, "fermi_level_below_the_valence_band_top_eV": {"300 K": [-0.17, -0.11, -0.05, 0.03], "600 K": [-0.37, -0.25, -0.13, 0.0], "900 K": [-0.59, -0.41, -0.23, -0.04]}, "conductivity_mass_in_electron_masses": {"300 K": [3.4, 3.4, 3.4, 3.6], "600 K": [4.0, 4.0, 4.0, 4.2], "900 K": [4.9, 4.9, 4.9, 5.3]}, "seebeck_mass_in_electron_masses": {"300 K": [6.0, 6.0, 5.9, 5.1], "600 K": [4.3, 4.3, 4.2, 3.8], "900 K": [3.3, 3.3, 3.2, 2.9]}, "highest_power_factor_over_relaxation_time_1e10_W_per_m_K2_s": {"300 K": 15, "600 K": 20, "900 K": 19}, "doping_at_that_power_factor_per_cm3": {"300 K": 6e+20, "600 K": 8e+20, "900 K": 9e+20}, "seebeck_coefficient_at_that_power_factor_microvolt_per_K": {"300 K": 174, "600 K": 190, "900 K": 198}, "gap_of_these_bands_eV": 7.5}, "ground_state": {"method": "r²SCAN", "program": "dft", "energy_above_hull_meV_per_atom": 0, "magnetic_order": "none"}, "notes_on_the_results": {"notes": ["The bands are r²SCAN's, corrected by a fit to HSE06's own levels at 50 k-points. Near the edges the fit misses a point that is left out of it by about 10 meV, on average.", "The bands have a gap of 7.50 eV, against a gap of 5.52 eV in r²SCAN with spin–orbit coupling. HSE06 places f bands only roughly, so these results would be unreliable if the narrow f bands of La lay near a band edge, which this calculation doesn't tell.", "Within 0.3 eV of their top, the valence bands have maxima at the zone-boundary point k = (0, 0, 0.5) (one valley, shared by 2 bands). Here k is in the reciprocal axes of the conventional cell. Valleys with a barrier of under 15 meV between them count as one.", "The values without an axis are for grains of all orientations side by side. It can conduct under 5% as well along c as it does at best, so the coefficient there is of little use.", "The remaining notes are on the crystal's structure and ground state.", "Learned potentials relaxed some other structures of this formula and put them higher, and DFT didn't calculate them, so one may still be lower."], "on_the_method": {"known_error": "In our only tests with gaps over 1 eV in r²SCAN, on three oxides and TiCoSb, whose gaps reach 2.2 eV, it fell short of all 14 measured coefficients, typically by a third."}}, "run_times": {"this_property": ["r²SCAN+SOC single point with band energies, 5 runs (26 atoms, 36 k-points): from 33 s (bands at 10 k-points) to 1.7 min (bands at 60 k-points) on 16 vCPUs (AMD EPYC), summing to 5.0 min.", "Gaussian-process model of a hybrid's correction to the bands, 4 runs: 1 to 2 s each on 4 vCPUs (AMD EPYC), summing to 6 s.", "HSE06+SOC single point with band energies, 7 runs (26 atoms, 3×3×3 k-mesh, bands at 6 k-points, light settings): 2.6 to 3.2 min each on 32 vCPUs (AMD EPYC), summing to 21 min.", "BoltzTraP2, band interpolation and Boltzmann transport (26 atoms, 48 bands, 91 irreducible k-points): 8 s on 4 vCPUs (AMD EPYC).", "BoltzTraP2, band interpolation and search for valleys (26 atoms, 48 bands, 91 irreducible k-points): 2 s on 4 vCPUs (AMD EPYC).", "Together these used 12 vCPU-hours."]}}